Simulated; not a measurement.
{"formula": "SrCaPt2Zn2", "space_group": "P-3m1", "property": "optical response and colour of a metal", "method": {"name": "r²SCAN", "program": "dft", "known_error": "In our tests on 21 metals, its reflectance near 633 nm missed the measured one by 4 percentage points in the median, but by 19 to 28 in copper, TiN and AuAl₂, and in an earlier test by 38 in VN."}, "notes": ["The spectrum is that of independent particles, without local fields or spin–orbit coupling. The free electrons' damping isn't calculated, but taken as 0.1 eV. The transitions between bands are smeared by 0.1 eV, and their lifetimes, which would smooth peaks and dips, are left out.", "A reflectance is a flat surface's at normal incidence, and the colour is that of its mirror reflection in daylight. They and ε are means over polarisations. The film is free-standing and has that mean ε, and the sunlight is AM1.5G. The sphere is far smaller than the wavelength, and a value for a range is a mean over photon energy. The dip is the lowest clear local minimum from 390 to 750 nm, and its place is only rough.", "The lowest plasmon is taken as the first energy at which ε₁ rises through zero with an ε₂ under 2, or under 5 if that zero is sharp. The strongest peak of energy loss can lie far higher."], "values": {"unscreened_plasma_energy_of_free_electrons_eV": 5.01, "least_unscreened_plasma_energy_over_polarisations_eV": 3.22, "polarisation_of_plasmon_and_onset": "across c", "lowest_plasmon_eV": 6.97, "interband_onset_eV": null, "reflectance_percent": {"450 nm": 50, "550 nm": 53, "633 nm": 49, "650 nm": 49}, "permittivity_at_633_nm": {"ε1": -4.2, "ε2": 17}, "dip_in_reflectance": {"wavelength_nm": 390, "reflectance_percent": 43}, "interband_ε2": {"0.5 eV": 30, "0.75 eV": 34, "1 eV": 15, "1.25 eV": 9.0, "1.5 eV": 12, "2 eV": 16, "3 eV": 8.6, "5 eV": 3.3}, "plasmonic_quality_−ε1/ε2_at_633_nm": 0.24, "colour_CIELAB": {"L*": 77, "a*": -4, "b*": 2, "C*": 5}, "sunlight_absorbed_by_an_opaque_piece_percent": 43, "daylight_through_a_10_nm_film_percent": 33, "width_of_hyperbolic_range_eV": 0.0, "absorption_of_a_small_sphere_in_water_um2_per_um3": {"400 to 700 nm": 20, "700 to 1350 nm": 10}, "mean_interband_ε2_from_800_to_2500_nm": 19}, "structure": {"cell": {"a": 4.36, "c": 8.015}, "sites": [["Sr", "1a", 0, 0, 0], ["Ca", "1b", 0, 0, 0.5], ["Pt", "2d", "1/3", "2/3", 0.2707], ["Zn", "2d", "1/3", "2/3", 0.7251]], "relaxed_in": "r²SCAN", "starting_structure": "a calculated one from the Alexandria database"}, "ground_state": {"method": "r²SCAN", "program": "dft", "energy_above_hull_meV_per_atom": 26, "magnetic_order": "none"}, "notes_on_the_results": {"notes": ["The free electrons' plasma energy is 5.01 eV (5.7 across c and 3.2 along c). The plasmon is given for light polarised across c, where the crystal conducts best. That polarisation's ε₁ first rises through zero at 1.47 eV, but with an ε₂ of 15 that is too damped to count as a plasmon. The lowest zero that is sharp, or has little loss, is the plasmon at 6.97 eV. By axis, the lowest plasmons are: 6.97 eV (a zero at 1.47 eV is too damped) across c and 6.90 eV (a zero at 1.69 eV is too damped) along c.", "Up to 8 eV, the mean ε₂ of the transitions between bands has a local peak of 19 at 1.8 eV. For light polarised across c, the ε₂ of the transitions between bands is already over 1 at 0.3 eV, the lowest energy that is looked at, so no onset is given. A clear window, in which it stays under 1 just above the plasmon, is looked for only where the plasmon lies under 5 eV.", "At 633 nm, by axis, ε is −7.5 + 24i across c and 2.5 + 4.4i along c. Depending on the polarisation, it reflects 63% across c and 22% along c, a contrast of 41 points.", "Between 0.5 and 5 eV, a small sphere of it in water absorbs with its most prominent peak at 4.82 eV, where its cross-section for each volume is 133 μm² per μm³ and ε is −2.9 + 3.6i for the polarisation that absorbs most. The sphere's plasmon needs ε₁ near −3.5 and a small ε₂.", "From 1.78 eV to 3.41 eV, ε₁ is negative for one polarisation and positive for another, and that is the widest of several such stretches. But to count as hyperbolic it has to be larger in size than ε₂ in both, and no such range is 0.05 eV wide. Within that stretch it comes nearest at 2.44 eV, where ε is −9.6 + 9.9i across c and 6.9 + 5.0i along c."]}, "run_times": {"this_property": ["r²SCAN single point with independent-particle optics (6 atoms, 576 k-points, 100 bands, k·p interpolation between the k-points): 57 s on 4 vCPUs (AMD EPYC)."]}}